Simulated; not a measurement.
{"material": "amorphous SiO₂/largely crystalline HfO₂ with an oxide layer of Nb", "family": "dipole layers between amorphous silica and largely crystalline hafnia", "design": {"dopant": "Nb", "codopant": null, "share": 50}, "added_cations_1e14_per_cm2": {"Nb": 7.26}, "method": "Learned potentials made this structure. NEP89 quenched the two films, and PET-MAD relaxed them, and then, with every mass set to 25 u, melted the middle of the stack at 5000 K, held it at 3200 K for 4.5 ps, cooled it to 1400 K in 9 ps and then to 100 K, and relaxed it. r²SCAN at 500 eV (PAW, Γ point, dipole correction) then relaxed it for up to 12 steps, towards 0.12 eV/Å. Atoms tagged 0 stayed where the potentials put them, and those tagged 2 moved as one body. The undoped stacks' and crystalline oxides' values were calculated beforehand in the DFT code, with the same PAW files. A threshold shift is the vacuum step of a blank, which is the same stack with a layer of HfO₂, less this stack's.", "check_against_measurements": "This method missed its check: for six elements, differences between mean shifts were 0.32 V off, where 0.25 was allowed and predicting no change gives 0.44. That supports a large change's direction, and not its size. The other quantities are unchecked. No measured shift was compared for Nb.", "limits": "There is no silicon channel, gate metal or fixed charge, and the layer was put at the interface by hand. The potentials have no explicit long-range electrostatics. PET-MAD's energies favour large dipoles more than r²SCAN's do, so it probably exaggerates differences between layers. The slab's free faces can set its gap. The melt's height is fixed by an assumed volume for each oxide, which the added thickness mostly repeats.", "note": "This is one small glass. Its step scatters from glass to glass by 0.6 to 1.2 V, depending on the layer, so only the mean of many is a prediction. A state's shares are as the DFT code divides it among the atoms, and another division would give other shares.", "zero_of_the_shifts": "The blank only adds HfO₂ to HfO₂, which should shift nothing, yet its vacuum step lies 0.26 ± 0.05 V from that of the stack with no layer, for an unknown cause. So the zero of these shifts is unsure by about that much, and those from the blank were mostly more negative than the measured ones. This layer's mean shift is negative from the blank and positive from the stack with no layer, so the calculation doesn't show which way it moves a threshold.", "threshold_shift_of_all_cells_V": {"mean": -0.194, "standard_error": 0.054, "cells": 128, "mean_from_the_stack_with_no_layer": 0.071}, "r2SCAN": {"vacuum_step_hafnia_less_silica_eV": 0.982, "slab_gap_eV": 2.219, "highest_filled_state_shares": {"Si": 0.0, "O": 0.95, "Hf": 0.05, "Nb": 0.0}, "lowest_empty_state_shares": {"Si": 0.0, "O": 0.33, "Hf": 0.02, "Nb": 0.65}, "threshold_shift_V": -1.378, "largest_force_left_eV_per_angstrom": 0.083, "dopants": {"Nb": {"effective_coordination_number": 4.85, "oxygen_bond_angstrom": 1.933, "share_of_its_oxygens_on_Si": 0.27, "share_of_its_oxygens_on_Hf": 0.61}}, "Si_O_Si_bridges": 42, "oxygens_on_one_Si": 12, "O_O_bonds": 0}, "structure_from_the_learned_potentials": {"cell_angstrom": [10.5, 10.5, 31.0], "elements": "Si O O Si Si Si Si O O Si Si O Si O O O O O O Si O O Si O O O O Si O Si O Si O O O O O O Si O O O Si O Si O Si Si O Si O Si Si O O Si O O O O O O O Si O Si O O O O O O O O O O Hf O O O O O O Hf Hf O Hf Hf Hf Hf O Hf O O Hf Hf Hf O O O O O O Hf Hf O O O O O O O Hf O O Hf O O O O O Hf O Hf O O O O O O O Hf O Hf O Hf Hf O O O Hf O Hf Hf O O O Nb Nb O O O O O Nb O O O Nb O O O Nb O O O O Nb Nb O O Nb", "tags": "1110011111001010100011011001101010001010101110000111001010011011011101011112112112111111121112112111212211211121221112212111221212211211211122111111111111111111111111111111", "positions_angstrom": [[8.127, 7.596, 15.575], [5.523, 0.828, 11.739], [6.073, 6.272, 12.132], [3.596, 3.694, 6.767], [5.059, 10.08, 8.587], [9.404, 4.173, 12.044], [2.882, 7.235, 11.149], [2.061, 8.581, 11.406], [6.894, 6.633, 16.065], [1.755, 9.824, 12.432], [6.963, 6.134, 8.355], [6.933, 4.547, 8.645], [9.459, 9.9, 11.341], [4.485, 0.013, 5.377], [8.407, 3.635, 10.856], [4.47, 0.942, 7.891], [2.943, 0.381, 12.126], [0.477, 1.61, 8.034], [4.698, 9.013, 7.439], [1.615, 8.083, 7.226], [3.14, 6.558, 12.629], [10.186, 5.806, 9.493], [4.222, 6.594, 6.72], [8.103, 0.09, 11.986], [0.454, 4.375, 11.573], [10.227, 4.294, 7.376], [6.672, 10.283, 8.754], [5.918, 7.433, 10.975], [6.074, 10.314, 13.968], [5.058, 1.201, 6.374], [9.543, 3.123, 13.28], [3.952, 9.093, 5.976], [9.776, 10.334, 9.805], [4.401, 7.62, 5.44], [2.312, 8.982, 6.017], [0.42, 6.954, 7.154], [4.358, 7.378, 10.511], [8.428, 6.353, 7.652], [4.392, 3.294, 9.83], [5.656, 6.439, 7.463], [5.662, 3.908, 13.661], [4.059, 3.789, 8.315], [4.073, 0.678, 11.037], [4.109, 4.373, 11.06], [7.392, 3.318, 9.611], [4.502, 2.638, 5.923], [7.608, 0.792, 7.855], [0.862, 3.185, 7.851], [8.03, 2.126, 8.726], [9.351, 7.184, 12.803], [1.236, 2.445, 15.202], [0.931, 5.03, 10.185], [9.959, 5.845, 7.893], [2.048, 3.235, 6.751], [9.279, 8.279, 11.587], [10.395, 0.1, 8.288], [6.841, 7.058, 9.709], [1.39, 3.783, 9.278], [3.802, 5.15, 6.119], [4.261, 9.952, 9.971], [3.557, 1.989, 10.261], [8.996, 0.065, 7.426], [2.058, 6.16, 10.31], [6.555, 10.256, 12.385], [0.916, 9.347, 8.027], [10.11, 2.433, 14.638], [5.93, 2.861, 10.105], [6.259, 8.798, 11.731], [6.688, 1.162, 6.539], [0.289, 10.411, 12.111], [2.917, 7.122, 7.635], [8.916, 5.672, 12.394], [1.118, 1.0, 20.962], [1.196, 3.904, 21.061], [7.235, 10.104, 19.545], [6.774, 0.241, 25.623], [1.249, 0.196, 15.53], [1.359, 0.503, 17.864], [8.704, 6.017, 23.983], [6.705, 3.026, 18.674], [2.242, 7.174, 15.882], [9.968, 3.977, 23.242], [4.526, 6.914, 19.368], [7.99, 3.965, 20.158], [3.059, 6.388, 17.789], [0.925, 5.741, 17.463], [3.327, 10.468, 17.998], [5.403, 5.933, 21.001], [0.169, 2.36, 22.156], [5.301, 5.817, 24.492], [9.174, 7.56, 21.841], [5.607, 2.302, 22.698], [2.112, 6.151, 19.655], [3.614, 9.408, 24.451], [5.691, 10.016, 20.909], [10.355, 5.895, 22.683], [7.64, 7.595, 23.277], [3.839, 9.93, 21.883], [3.375, 0.158, 15.929], [3.87, 1.771, 18.497], [6.686, 4.818, 25.467], [4.593, 2.372, 15.53], [0.406, 7.518, 23.747], [5.534, 9.86, 24.433], [2.937, 8.06, 20.475], [3.871, 7.149, 22.041], [7.448, 2.684, 23.533], [6.343, 6.06, 22.784], [5.971, 1.504, 20.752], [6.306, 3.928, 21.241], [2.026, 2.48, 23.368], [9.566, 9.913, 20.777], [2.778, 0.552, 23.195], [6.099, 7.888, 24.603], [9.449, 7.0, 16.331], [8.487, 8.369, 20.017], [3.832, 2.294, 21.553], [6.419, 0.273, 22.816], [4.66, 4.104, 23.47], [4.56, 7.605, 17.051], [3.547, 6.549, 24.995], [2.871, 4.02, 22.31], [1.28, 8.284, 21.384], [10.356, 0.749, 19.403], [8.582, 9.274, 23.894], [9.926, 0.809, 23.338], [1.851, 9.535, 13.996], [8.938, 2.404, 25.572], [9.553, 9.383, 18.352], [1.874, 5.643, 22.96], [4.494, 1.295, 24.019], [0.436, 5.058, 19.479], [5.488, 10.178, 17.191], [8.216, 0.933, 24.453], [7.012, 1.351, 16.23], [10.28, 9.268, 22.628], [8.34, 4.06, 24.668], [0.857, 3.313, 18.309], [8.936, 4.269, 18.323], [9.964, 0.853, 14.729], [2.497, 7.676, 23.751], [1.492, 9.607, 23.499], [4.83, 2.85, 19.802], [7.645, 10.219, 17.565], [3.972, 4.576, 20.558], [0.396, 7.2, 13.339], [6.851, 5.816, 19.543], [4.937, 4.173, 15.732], [4.75, 5.1, 12.704], [7.282, 8.098, 18.274], [1.021, 4.983, 14.759], [0.355, 9.153, 16.21], [3.915, 5.389, 14.523], [9.936, 7.053, 19.167], [5.354, 0.595, 15.573], [6.738, 8.266, 21.373], [4.179, 9.514, 19.525], [9.424, 5.174, 20.879], [6.04, 6.806, 17.821], [7.878, 9.139, 15.932], [9.321, 2.364, 20.522], [2.078, 8.263, 18.275], [1.136, 3.926, 16.603], [2.94, 4.283, 16.632], [8.895, 1.396, 17.93], [8.316, 7.572, 13.963], [4.967, 5.067, 17.478], [0.183, 7.858, 17.531], [7.994, 3.019, 17.236], [6.784, 3.943, 16.054], [9.566, 3.324, 15.913], [1.884, 6.464, 14.28]]}, "structure_after_r2SCAN": {"cell_angstrom": [10.5, 10.5, 31.0], "elements": "Si O O Si Si Si Si O O Si Si O Si O O O O O O Si O O Si O O O O Si O Si O Si O O O O O O Si O O O Si O Si O Si Si O Si O Si Si O O Si O O O O O O O Si O Si O O O O O O O O O O Hf O O O O O O Hf Hf O Hf Hf Hf Hf O Hf O O Hf Hf Hf O O O O O O Hf Hf O O O O O O O Hf O O Hf O O O O O Hf O Hf O O O O O O O Hf O Hf O Hf Hf O O O Hf O Hf Hf O O O Nb Nb O O O O O Nb O O O Nb O O O Nb O O O O Nb Nb O O Nb", "tags": "1110011111001010100011011001101010001010101110000111001010011011011101011112112112111111121112112111212211211121221112212111221212211211211122111111111111111111111111111111", "positions_angstrom": [[8.101, 7.424, 15.54], [5.53, 0.788, 11.726], [6.07, 6.221, 12.105], [3.596, 3.694, 6.767], [5.059, 10.08, 8.587], [9.417, 4.105, 12.037], [2.9, 7.188, 11.133], [2.088, 8.542, 11.373], [6.858, 6.459, 16.0], [1.766, 9.76, 12.418], [6.963, 6.134, 8.355], [6.933, 4.547, 8.645], [9.467, 9.834, 11.329], [4.485, 0.013, 5.377], [8.421, 3.593, 10.836], [4.47, 0.942, 7.891], [2.935, 0.344, 12.117], [0.477, 1.61, 8.034], [4.698, 9.013, 7.439], [1.615, 8.083, 7.226], [3.164, 6.491, 12.594], [10.176, 5.791, 9.491], [4.222, 6.594, 6.72], [8.107, 0.029, 11.951], [0.464, 4.346, 11.567], [10.227, 4.294, 7.376], [6.672, 10.283, 8.754], [5.909, 7.382, 10.964], [6.1, 10.185, 13.928], [5.058, 1.201, 6.374], [9.552, 3.003, 13.227], [3.952, 9.093, 5.976], [9.78, 10.308, 9.797], [4.401, 7.62, 5.44], [2.312, 8.982, 6.017], [0.42, 6.954, 7.154], [4.362, 7.337, 10.464], [8.428, 6.353, 7.652], [4.383, 3.269, 9.827], [5.656, 6.439, 7.463], [5.688, 3.796, 13.575], [4.059, 3.789, 8.315], [4.072, 0.646, 11.04], [4.075, 4.356, 11.023], [7.386, 3.314, 9.61], [4.502, 2.638, 5.923], [7.608, 0.792, 7.855], [0.862, 3.185, 7.851], [8.03, 2.126, 8.726], [9.36, 7.111, 12.784], [1.23, 2.283, 15.09], [0.924, 5.022, 10.188], [9.959, 5.845, 7.893], [2.048, 3.235, 6.751], [9.288, 8.213, 11.566], [10.395, 0.1, 8.288], [6.853, 7.044, 9.7], [1.39, 3.783, 9.278], [3.802, 5.15, 6.119], [4.248, 9.933, 9.955], [3.559, 1.957, 10.256], [8.996, 0.065, 7.426], [2.05, 6.149, 10.274], [6.561, 10.197, 12.356], [0.916, 9.347, 8.027], [10.11, 2.273, 14.577], [5.926, 2.849, 10.096], [6.247, 8.759, 11.68], [6.688, 1.162, 6.539], [0.298, 10.344, 12.092], [2.917, 7.122, 7.635], [8.916, 5.599, 12.374], [1.098, 0.748, 20.92], [1.155, 3.647, 21.01], [7.228, 9.866, 19.525], [6.728, -0.028, 25.578], [1.207, 0.03, 15.549], [1.349, 0.275, 17.801], [8.658, 5.748, 23.938], [6.694, 2.785, 18.623], [2.283, 6.995, 15.849], [9.922, 3.708, 23.196], [4.501, 6.675, 19.326], [7.968, 3.703, 20.117], [3.056, 6.18, 17.743], [0.909, 5.542, 17.375], [3.332, 10.221, 17.956], [5.384, 5.681, 20.959], [0.133, 2.1, 22.142], [5.256, 5.548, 24.447], [9.137, 7.284, 21.799], [5.559, 2.053, 22.671], [2.095, 5.894, 19.577], [3.568, 9.14, 24.406], [5.673, 9.771, 20.876], [10.309, 5.631, 22.646], [7.595, 7.326, 23.231], [3.806, 9.653, 21.838], [3.366, -0.03, 15.892], [3.877, 1.519, 18.441], [6.64, 4.55, 25.421], [4.615, 2.172, 15.423], [0.36, 7.249, 23.702], [5.488, 9.591, 24.387], [2.923, 7.813, 20.452], [3.844, 6.876, 21.999], [7.402, 2.415, 23.488], [6.301, 5.793, 22.737], [5.934, 1.252, 20.711], [6.278, 3.678, 21.189], [1.98, 2.211, 23.322], [9.546, 9.641, 20.745], [2.732, 0.283, 23.15], [6.054, 7.619, 24.558], [9.417, 6.804, 16.281], [8.466, 8.107, 19.986], [3.791, 2.041, 21.504], [6.374, 0.004, 22.77], [4.614, 3.835, 23.424], [4.553, 7.427, 17.045], [3.502, 6.28, 24.949], [2.828, 3.765, 22.261], [1.268, 7.993, 21.363], [10.33, 0.5, 19.388], [8.537, 9.006, 23.849], [9.881, 0.54, 23.293], [1.858, 9.429, 13.968], [8.893, 2.135, 25.527], [9.541, 9.162, 18.312], [1.829, 5.374, 22.915], [4.448, 1.026, 23.974], [0.416, 4.81, 19.422], [5.469, 9.975, 17.168], [8.17, 0.664, 24.408], [6.979, 1.165, 16.219], [10.237, 8.998, 22.608], [8.294, 3.791, 24.622], [0.871, 3.1, 18.233], [8.933, 4.024, 18.29], [9.926, 0.696, 14.714], [2.452, 7.407, 23.705], [1.447, 9.338, 23.454], [4.801, 2.601, 19.774], [7.617, 10.017, 17.555], [3.948, 4.328, 20.51], [0.402, 7.111, 13.306], [6.824, 5.573, 19.476], [4.92, 3.979, 15.669], [4.761, 5.018, 12.68], [7.274, 7.88, 18.231], [1.058, 4.836, 14.667], [0.331, 8.936, 16.138], [3.91, 5.234, 14.467], [9.901, 6.818, 19.102], [5.336, 0.394, 15.549], [6.7, 7.995, 21.319], [4.16, 9.273, 19.488], [9.4, 4.915, 20.818], [6.034, 6.591, 17.787], [7.844, 8.96, 15.922], [9.292, 2.098, 20.482], [2.04, 8.038, 18.236], [1.116, 3.752, 16.535], [2.938, 4.0, 16.528], [8.897, 1.173, 17.874], [8.308, 7.481, 13.93], [4.916, 4.87, 17.401], [0.154, 7.663, 17.49], [7.981, 2.794, 17.185], [6.76, 3.731, 16.02], [9.568, 3.156, 15.864], [1.892, 6.343, 14.236]]}, "run_times": ["melt and quench of 2 cells with the learned potential PET-MAD, 64 runs (172 atoms): 2,460 to 5,323 s each on 4 vCPUs (AMD EPYC, Intel Xeon).", "r²SCAN relaxation, 128 runs (172 atoms): 103 to 619 s each on 16 vCPUs (AMD EPYC, Intel Xeon).", "HSE06 single point, 4 runs (172 atoms): 422 to 573 s each on 16 vCPUs (AMD EPYC)."]}